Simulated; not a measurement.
{"formula": "Bi12GeO20", "space_group": "I23", "property": "point defect", "of": {"defect": "Ge on Bi's site"}, "method": {"name": "HSE06 supercell at one k-point, with the atoms held where r²SCAN left them after a search in PBEsol, and corrected for its size", "program": "VASP 6.6.1, with our DFT code for the band gap and the permittivities, and pydefect 0.10.1 for the correction", "known_error": "This sort of defect wasn't checked systematically, but donors' levels deeper than 0.1 eV were 0.3 eV from measured ones on average, and anion vacancies' 0.5 eV."}, "notes": ["Charges from +1 to −1 were calculated, in a supercell of 66 atoms whose images lie 10.2 Å apart. There, at one mean-value k-point, away from Γ, VASP relaxed eight defect structures with PBEsol, and then, with r²SCAN, the best at each charge that the defect held. A relaxation stops, often at its first step in the second functional, once it is predicted to gain under 4 meV more in the first or 8 meV in the second, and that gain is counted. One that runs out of steps may have up to 50 meV left. The size correction (after Kumagai and Oba) uses a static permittivity of 37.", "In such a compound of Bi, HSE06's gap may be too wide as well as too narrow, and the levels' depths err with it.", "The remaining notes are on the crystal's structure and ground state.", "With spin–orbit coupling a gap in r²SCAN is usually too narrow, so it needn't be nearer the real one than the gap without."], "caution": "Some of these results are doubtful; see the notes after them.", "structure": {"cell": {"a": 10.191}, "sites": [["Bi", "24f", 0.0165, 0.1762, 0.6813], ["Ge", "2a", 0, 0, 0], ["O", "8c", 0.1004, 0.1004, 0.1004], ["O", "8c", 0.3049, 0.3049, 0.3049], ["O", "24f", 0.0127, 0.3663, 0.2514]], "relaxed_in": "r²SCAN", "starting_structure": "a measured one from the Crystallography Open Database"}, "values": {"host_band_gap_eV": 3.62, "stable_charges": [1, -1], "transition_levels": [{"charges": "+1/-1", "above_valence_band_eV": 2.39, "below_conduction_band_eV": 1.23}]}, "ground_state": {"method": "r²SCAN", "program": "our DFT code", "energy_above_hull_meV_per_atom": 0, "magnetic_order": "none"}, "notes_on_the_results": {"notes": ["VASP then ran HSE06 on four of the defect's structures and on the perfect cell, with the atoms held. Those are the states that were stable in r²SCAN or might become so, and the hybrid hasn't tested any other charge. The valence-band top is the perfect cell's highest level, moved by r²SCAN's step from its k-point to the true top, and the gap of 3.6 eV is HSE06's by our DFT code. These values leave out spin–orbit coupling, which narrows the ground state's gap by 0.32 eV.", "As the Fermi level rises through the gap, the defect's charge goes from +1 to −1. (+1/−1) lies 2.39 eV above the valence-band top and 1.23 eV below the conduction-band bottom. It takes more than one electron at once (negative U), and there the charge 0 lies 0.66 eV higher.", "Counting from the valence-band top, the study from r²SCAN's energies, in the same gap, has (+1/−1) at 2.28 eV.", "At a charge of −1, it has 3 O at 1.91 to 1.99 Å, where Bi had 3 O at 2.08 to 2.22 Å, and lies 0.3 Å off the site. At a charge of +1, it has 4 O at 1.76 to 1.83 Å, where Bi had 3 O at 2.08 to 2.22 Å, and lies 0.6 Å off the site, and 3 O atoms have moved 0.8 to 1.0 Å towards the defect's site.", "Places off the site weren't searched at a charge of −1, and so small an ion may lie lower at one. Only the nearest neighbours are listed, so longer bonds may be left out.", "The remaining notes are on the crystal's structure and ground state.", "The ground state's band edges weren't searched for again with spin–orbit coupling, so its gap with that may be too wide.", "Without spin–orbit coupling, a wide gap in r²SCAN of an oxide of Bi is typically within about 10% of the measured edge of absorption."]}, "run_times": {"this_property": ["Our DFT code, r²SCAN single point (33 atoms, 5×5×5 k-mesh): 55 s on 4 vCPUs (Intel Xeon 6975P-C).", "Our DFT code, HSE06 single point with band energies (33 atoms, 3×3×3 k-mesh, bands at 2 k-points): 2.7 min on 16 vCPUs (Intel Xeon).", "Our DFT code, r²SCAN single point with band energies (33 atoms, 32 k-points, bands at 4 k-points): 27 s on 4 vCPUs (AMD EPYC).", "Our DFT code, r²SCAN DFPT Γ-point phonons, permittivity and Born charges with their ground state (33 atoms, 3×3×3 k-mesh, further k-points of its own for the field's response): 2.0 min on 16 vCPUs (AMD EPYC).", "pydefect, finite-size charge corrections, 15 runs: 2 to 4 s each on 4 vCPUs (AMD EPYC), summing to 40 s.", "Its runs, timed or not, include those on the perfect crystal, and the semilocal search for the defect's structures."]}}